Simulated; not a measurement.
{"formula": "YAgF4", "space_group": "P4/mmm", "property": "elastic stiffness", "method": {"name": "r²SCAN, from the stresses under strains of about 1% with the atoms relaxed, at 0 K", "program": "dft", "known_error": "In our tests of r²SCAN on semiconductors and insulators without moments, the bulk modulus was typically 6% from the measured one (167 crystals), and the shear modulus 4%, mostly too high (57)."}, "notes": ["The constants are the independent ones, in Voigt's notation, with x along a and y in the plane of a and b.", "The first three moduli are a polycrystal's, as Hill's means of Reuss's and Voigt's bounds, and they give the sound speeds and the Debye temperature. The hydrostatic bulk modulus is a single crystal's, in the limit of zero pressure. The minimum conductivity is Cahill's estimate of what vibrations alone would carry in the same solid fully disordered, at high temperature, and isn't the crystal's.", "An elastically stable crystal can still have unstable vibrations.", "The remaining notes are on the crystal's structure and ground state.", "r²SCAN puts Cu's and Ag's filled d levels too high, so such a compound's gap is typically 1 to 2 eV too narrow, and can close."], "caution": "The crystal's structure or ground state is in some doubt; see the notes after the results.", "values": {"bulk_modulus_GPa": 88.1, "shear_modulus_GPa": 32.1, "young_modulus_GPa": 85.9, "poisson_ratio": 0.34, "elastically_stable": true, "elastic_constants_GPa": {"C11": 158, "C12": 74.8, "C13": 53.3, "C33": 125, "C44": 19.8, "C66": 47.2}, "density_g_per_cm3": 5.31, "hydrostatic_bulk_modulus_GPa": 86.9, "bulk_modulus_bounds_GPa": [86.9, 89.3], "shear_modulus_bounds_GPa": [29.5, 34.7], "universal_anisotropy_index": 0.89, "bulk_over_shear_modulus": 2.74, "young_moduli_along_x_y_z_GPa": [115, 115, 101], "linear_compressibilities_along_x_y_z_per_TPa": [3.07, 3.07, 5.36], "longitudinal_sound_speed_km_per_s": 4.96, "transverse_sound_speed_km_per_s": 2.46, "mean_sound_speed_km_per_s": 2.76, "debye_temperature_K": 339, "minimum_lattice_thermal_conductivity_W_per_m_K": 0.94}, "structure": {"cell": {"a": 3.817, "c": 5.851}, "sites": [["Ag", "1a", 0, 0, 0], ["Y", "1d", 0.5, 0.5, 0.5], ["F", "4i", 0, 0.5, 0.2852]], "relaxed_in": "r²SCAN", "starting_structure": "a calculated one, made by putting other elements into a structure from the Materials Project or the Crystallography Open Database and relaxing it with the learned potential PET-OMat"}, "ground_state": {"method": "r²SCAN", "program": "dft", "energy_above_hull_meV_per_atom": 43, "magnetic_order": "none"}, "notes_on_the_results": {"notes": ["The remaining notes are on the crystal's structure and ground state.", "The crystal lies 43 meV per atom above another structure of this formula, one built by analogy with a form of KGdF₄, in space group Pnma."]}, "run_times": {"this_property": ["r²SCAN relaxation in a fixed cell for the elastic constants, 4 runs (6 atoms, 216 k-points): from 10 s (3 steps) to 13 s (4 steps) on 4 vCPUs (AMD EPYC), summing to 47 s."]}}